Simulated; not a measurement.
{"formula": "Ga2TeSeS", "space_group": "Cc", "property": "band gap under pressure", "method": {"name": "r²SCAN+rVV10, from cells of slightly less and more volume with the shape and atoms relaxed, at 0 K", "program": "dft", "known_error": "In our tests of r²SCAN on nine mostly stiff crystals without moments, the gap's dE/d ln V was on average 1.0 eV from the measured one and its dE/dP 7 meV per GPa, though a soft crystal's error per GPa can be many times that."}, "notes": ["The slopes leave out spin–orbit coupling, which can change them.", "The remaining notes are on the crystal's structure and ground state.", "Without spin–orbit coupling, a narrow gap in r²SCAN+rVV10 of a compound of Sb, Te, Hg or Tl can be too wide as well as too narrow."], "caution": "Some of these results are doubtful; see the notes after them.", "structure": {"cell": {"a": 11.77, "b": 7.037, "c": 7.201, "beta": 120.04}, "sites": [["Ga", "4a", 0, 0.0655, 0], ["Ga", "4a", 0.1703, 0.4133, 0.4928], ["Te", "4a", 0.2201, 0.1005, 0.6913], ["Se", "4a", 0.0339, 0.4071, 0.103], ["S", "4a", 0.3707, 0.427, 0.126]], "relaxed_in": "r²SCAN+rVV10", "starting_structure": "a calculated one from the Open Quantum Materials Database"}, "values": {"gap_slope_with_pressure_meV_per_GPa": -4.6, "gap_slope_with_log_volume_eV": 0.14, "least_direct_gap_slope_with_log_volume_eV": -0.24, "hydrostatic_bulk_modulus_GPa": 30.9}, "ground_state": {"method": "r²SCAN+rVV10", "program": "dft", "energy_above_hull_meV_per_atom": 54, "band_gap_eV": 0.94, "band_gap_with_spin_orbit_eV": 0.91, "magnetic_order": "none"}, "notes_on_the_results": {"notes": ["With 2% less and more volume (steps of 0.02 in ln V), and the shape and atoms relaxed, the pressure changes by +0.65 and −0.59 GPa, which is a bulk modulus of 30.9 GPa. Each 1% of volume changes a by 0.40%, b by 0.59% and c by 0.13%, and the angles too.", "The r²SCAN+rVV10 gap changes by −3 meV when squeezed and by +3 meV when stretched, so dE/d ln V is 0.14 eV and dE/dP is −4.6 meV per GPa.", "The least direct gap changes by +3 meV when squeezed and by −6 meV when stretched, so its dE/d ln V is −0.24 eV and its dE/dP is 7.8 meV per GPa. The two sides differ, so that slope is rough.", "A slope of under 1 eV in the volume is within the method's error, so even its sign is unsure."]}, "run_times": {"this_property": ["r²SCAN+rVV10 relaxation in a fixed cell, 9 runs (10 atoms, 144 k-points): from 10 s (3 steps) to 23 s (5 steps) on 16 vCPUs (AMD EPYC), summing to 2.3 min.", "r²SCAN+rVV10 single point with band energies, 3 runs (10 atoms, 96 k-points): from 7 s (bands at 53 k-points) to 8 s (bands at 52 k-points) on 16 vCPUs (AMD EPYC), summing to 22 s.", "Together these used 42 vCPU-minutes."]}}